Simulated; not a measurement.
{"formula": "SrIn2O4", "space_group": "Fd-3m", "property": "lattice thermal conductivity", "of": {"temperature_K": 300}, "method": {"name": "the phonons' Boltzmann equation with three-phonon, four-phonon and isotope scattering, and wave-like tunnelling between branches, on forces from r²SCAN", "program": "The DFT code, phono3py 4.13 and FourPhonon 1.3, with our own scripts for the force constants", "known_error": "In our test of r²SCAN near 300 K on 44 crystals that are bonded in three dimensions, it lay typically 13% above single crystals' measured values and 50% above polycrystals', and one in ten was off by a factor of 2."}, "notes": ["The crystal is taken as perfectly ordered, and any mixing of its elements on one kind of site, as in a solid solution, would usually lower the conductivity, and greatly if their masses differ widely.", "The conductivity is a mean over directions, for the perfect lattice as it is at 0 K, whether or not that survives to this temperature.", "The force constants were fitted to the forces in 44 randomly displaced supercells, with Born charges found by perturbation theory with r²SCAN.", "The strongest bonds set the cubic forces' share, which says little of a loosely held atom.", "The carriers' medians are weighted by the heat that each mode carries, and that of the free path needn't be the product of the other two. These medians follow whichever modes still carry the heat, so more scattering can raise them.", "Branches are counted from the lowest at each wavevector.", "The phonons' mesh has 729 wavevectors, and a listed mode's share of the heat is that of all its equivalent wavevectors together. The modes nearest Γ also stand for the longer waves that the mesh misses, so their shares, and those of the lowest frequencies, depend on the mesh.", "Tunnelling between branches is in the conductivity, and is left out of the shares of the heat and of the medians.", "Wavevectors q are in the reciprocal axes of the conventional cell.", "The remaining notes are on the crystal's structure and ground state.", "The gap of an oxide of Zn, Cd, In or tetravalent Sn in r²SCAN is often half the real one."], "values": {"conductivity_W_per_m_K": 9.7, "isotopically_pure_conductivity_W_per_m_K": 9.7, "conductivity_in_100_nm_grains_W_per_m_K": 5.3, "frequency_below_which_heat_is_carried_in_100_nm_grains_cm-1": {"50%": 66, "90%": 197}, "percent_of_heat_by_the_lowest_three_branches_in_100_nm_grains": 63, "lattice_thermal_diffusivity_mm2_per_s": 4.3, "isochoric_heat_capacity_MJ_per_m3_K": 2.26, "heat_carriers": {"median_free_path_nm": 83, "median_speed_km_per_s": 2.8, "median_lifetime_ps": 23, "percent_of_heat_capacity_that_carries_half_the_heat": 0.72}, "frequency_below_which_heat_is_carried_cm-1": {"50%": 47, "90%": 155}, "percent_of_heat_by_frequency_cm-1": {"0 to 25": 14, "25 to 50": 36, "50 to 75": 23, "75 to 100": 7, "100 to 125": 5, "125 to 150": 4, "150 to 175": 4, "175 to 200": 2, "200 to 225": 2, "over 225": 3}, "percent_of_heat_by_branch": {"1": 22, "2": 30, "3": 27, "4": 1, "5": 3, "6": 2, "7 to 42": 15}, "modes_that_carry_the_most_heat": [{"branch": 3, "at": "q = (1/9, 1/9, 1/9)", "equivalent_wavevectors": 8, "frequency_cm-1": 39, "speed_km_per_s": 5.7, "lifetime_ps": 82, "percent_of_heat": 11.3}, {"branch": 3, "at": "q = (2/9, 0, 0)", "equivalent_wavevectors": 6, "frequency_cm-1": 39, "speed_km_per_s": 5.0, "lifetime_ps": 62, "percent_of_heat": 4.6}, {"branch": 3, "at": "q = (2/9, 2/9, 0)", "equivalent_wavevectors": 12, "frequency_cm-1": 60, "speed_km_per_s": 5.0, "lifetime_ps": 34, "percent_of_heat": 4.1}, {"branch": 3, "at": "q = (1/3, 1/9, 1/9)", "equivalent_wavevectors": 24, "frequency_cm-1": 68, "speed_km_per_s": 4.9, "lifetime_ps": 18, "percent_of_heat": 3.9}, {"branch": 1, "at": "q = (2/9, 0, 0)", "equivalent_wavevectors": 6, "frequency_cm-1": 23, "speed_km_per_s": 2.9, "lifetime_ps": 140, "percent_of_heat": 3.5}, {"branch": 2, "at": "q = (2/9, 0, 0)", "equivalent_wavevectors": 6, "frequency_cm-1": 23, "speed_km_per_s": 2.9, "lifetime_ps": 140, "percent_of_heat": 3.5}, {"branch": 1, "at": "q = (1/9, 1/9, 1/9)", "equivalent_wavevectors": 8, "frequency_cm-1": 14, "speed_km_per_s": 2.1, "lifetime_ps": 180, "percent_of_heat": 3.3}, {"branch": 2, "at": "q = (1/9, 1/9, 1/9)", "equivalent_wavevectors": 8, "frequency_cm-1": 14, "speed_km_per_s": 2.1, "lifetime_ps": 180, "percent_of_heat": 3.3}], "heat_capacity_weighted_anharmonic_linewidth_percent_of_frequency": 2.1, "cubic_forces_at_classical_thermal_displacements_percent_of_harmonic": 17, "four_phonon_percent_of_heat_carrying_phonons_scattering": 4, "tunnelling_percent_of_conductivity": 6}, "structure": {"origin_choice": 2, "cell": {"a": 9.471}, "sites": [["Sr", "8a", 0.125, 0.125, 0.125], ["In", "16d", 0.5, 0.5, 0.5], ["O", "32e", 0.2681, 0.2681, 0.2681]], "relaxed_in": "r²SCAN", "starting_structure": "a calculated one from the Alexandria database"}, "ground_state": {"method": "r²SCAN", "program": "dft", "energy_above_hull_meV_per_atom": 60, "magnetic_order": "none"}, "notes_on_the_results": {"notes": ["The conductivity would be 4% higher without four-phonon scattering, and 1% lower in the relaxation-time approximation.", "Our own correction for the longest sound waves, which phono3py's mesh samples poorly, gives 14% of the conductivity.", "The grains' walls are taken to scatter every phonon. The conductivity in grains includes 0.47 W/(m K) of tunnelling, which was calculated again with the walls' scattering added to the modes' widths.", "Tunnelling isn't calculated again for the mean values without four-phonon scattering and with one isotope of each element, but is held at 0.62 W/(m K).", "By the fitted force constants, the lowest optical mode at Γ is 98 cm⁻¹, with 92% of its kinetic energy on In; and the lowest mode of the waves that double the cell, at L, is 50 cm⁻¹, moving the atoms mostly across the wavevector, with 66% of its kinetic energy on In, 18% on O and 16% on Sr. A mode can be low because its atoms are heavy, so these shares needn't show which atom is held most loosely.", "A separate calculation of its harmonic spectrum, by frozen waves, found no imaginary mode at its own wavevectors.", "The remaining notes are on the crystal's structure and ground state.", "The crystal lies 60 meV per atom above another structure of this formula, a measured one (COD 2002261) in space group Pnma."]}, "run_times": {"this_property": ["Drawing of randomly displaced supercells: 1 s on 4 vCPUs (AMD EPYC).", "r²SCAN single point, 16 runs: from 13 s (42 atoms, 4 k-points) to 19 s (42 atoms, 2×2×2 k-mesh) on 4 vCPUs (AMD EPYC), summing to 4.5 min.", "r²SCAN single point, 32 runs: from 10 s (42 atoms, 12 k-points) to 23 s (70 atoms, 12 k-points) on 16 vCPUs, summing to 7.1 min.", "r²SCAN DFPT permittivity and Born charges with their ground state (14 atoms, 4×4×4 k-mesh, further k-points of its own for the field's response): 14 s on 16 vCPUs (AMD EPYC).", "phono3py and FourPhonon, phonon Boltzmann transport with three-phonon scattering and randomly sampled four-phonon processes, after a fit of force constants to given forces (14 atoms, 729 three-phonon q-points): 1.7 min on 16 vCPUs (AMD EPYC).", "Together these used 2.7 vCPU-hours."]}}